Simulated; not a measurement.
{"formula": "Ni3Rh2Cu", "space_group": "Fddd", "property": "Bader charges", "method": {"name": "r²SCAN, with Bader's analysis of the density", "program": "our DFT code", "known_error": "In our tests on over 100 crystals, our DFT code's and VASP's mean charges of an element differed by 0.01 e in the median, and by about 0.3 e at most, in perchlorates, where our DFT code's match a calculation with all the electrons."}, "notes": ["A Bader charge is not an oxidation state: in a salt it's usually smaller, and in an alloy it also counts how the atoms share the space.", "Our own script averages the atoms' charges, and gives any maximum of the density on a bond between two like atoms of a non-metal or metalloid to those atoms.", "Electrons between the atoms, as in an electride, count as an atom's unless the density has a maximum there.", "The remaining notes are on the crystal's structure and ground state.", "r²SCAN can give a metal moments that are too large, or that the real one lacks, and can choose the wrong order."], "caution": "The crystal's structure or ground state is in some doubt; see the notes after the results.", "values": {"mean_charges_e": {"Ni": 0.13, "Rh": -0.26, "Cu": 0.13}, "mean_basin_volumes_Å3": {"Ni": 10.7, "Rh": 14.5, "Cu": 10.6}}, "structure": {"origin_choice": 2, "cell": {"a": 5.155, "b": 7.263, "c": 15.325}, "sites": [["Ni", "8a", 0.125, 0.125, 0.125], ["Ni", "16g", 0.125, 0.125, 0.4589], ["Rh", "16g", 0.125, 0.125, 0.2928], ["Cu", "8b", 0.125, 0.125, 0.625]], "relaxed_in": "r²SCAN", "starting_structure": "a calculated one from the Alexandria database"}, "ground_state": {"method": "r²SCAN", "program": "our DFT code", "energy_above_hull_meV_per_atom": 40, "magnetic_order": "ferromagnetic"}, "notes_on_the_results": {"notes": ["The remaining notes are on the crystal's structure and ground state.", "The ground state leaves out spin–orbit coupling, which is strong on Rh, and can change or remove the moments, and with them the order and any gap."]}, "run_times": {"this_property": ["Our DFT code, r²SCAN single point with Bader charges (12 atoms, 720 k-points, spin-polarised): 83 s on 16 vCPUs (Intel Xeon)."]}}